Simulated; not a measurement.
{"formula": "Ag2SO3", "space_group": "P2_1/c", "property": "point defect", "of": {"defect": "Ca on Ag's site", "site": ["Ag", "4e", 0.069, 0.0217, 0.2027]}, "method": {"name": "r²SCAN supercell at one k-point, searched from several starting structures in PBEsol, relaxed in VASP, given its energies by single points in our DFT code, corrected for its size, and set against HSE06's band edges", "program": "VASP 6.6.1 for the supercells' structures, with our DFT code for their energies, our DFT code for the band edges and the permittivity, and pydefect 0.10.1 for the correction", "known_error": "Twenty donors' levels were 0.15 eV from measured ones on average, but the seven deeper than 0.1 eV were 0.4 off and the worst 1.4; formation energies were 0.5 eV off for Schottky and Frenkel pairs, nearly all in halides, and a like calculation of neutral oxygen vacancies was 0.8 eV off. All those tests but the oxygen vacancies' had VASP's energies for the supercells, and not our DFT code's. The cells weren't relaxed again in our DFT code, which would usually change the energies only slightly."}, "notes": ["Charges from +1 to −1 were calculated, in a supercell of 96 atoms whose images lie 12.2 Å apart. There, at one mean-value k-point, away from Γ, VASP relaxed twelve defect structures with PBEsol, and then, with r²SCAN, the best at each charge that the defect held. A relaxation stops, often at its first step in the second functional, once it is predicted to gain under 4 meV more in the first or 8 meV in the second, and that gain is counted. One that runs out of steps may have up to 50 meV left. The size correction (after Kumagai and Oba) uses a static permittivity of 8.4 to 11.1 by axis. Of two sites it is on the one that is lowest at a charge of +1, by 0.16 eV in PBEsol. Its other charges were started only there, and on another site its levels may differ.", "This Ca has its usual valence at a charge of +1, so at −1 the last electrons may be trapped on the host's atoms beside it. Only the nearest neighbours are listed, so longer bonds may be left out. HSE06 often makes so wide a gap too narrow, by a few tenths of an eV or, in the widest, by over 2 eV, so levels may lie further from one edge or both than is given, and one just inside the true gap may be missed. The edges' error also passes into the formation energies of charged states, and of those with a shallow or localised carrier.", "The remaining notes are on the crystal's structure and ground state.", "r²SCAN puts Cu's and Ag's filled d levels too high, so such a compound's gap is typically 0.8 to 1.5 eV too narrow, and can close."], "caution": "Some of these results are doubtful; see the notes after them.", "structure": {"cell": {"a": 4.603, "b": 8.01, "c": 10.276, "beta": 111.88}, "sites": [["Ag", "4e", 0.069, 0.0217, 0.2027], ["Ag", "4e", 0.3652, 0.1129, 0.5641], ["S", "4e", 0.313, 0.7076, 0.6201], ["O", "4e", 0.1644, 0.6238, 0.1281], ["O", "4e", 0.3086, 0.6944, 0.4721], ["O", "4e", 0.3462, 0.2196, 0.784]], "relaxed_in": "r²SCAN", "starting_structure": "a measured one from the Crystallography Open Database"}, "values": {"host_band_gap_eV": 3.51, "stable_charges": [1, -1], "further_charges_may_be_stable": true, "transition_levels": [{"charges": "+1/-1", "above_valence_band_eV": 2.63, "below_conduction_band_eV": 0.88}], "formation_energy_with_fermi_level_at_valence_band_top_eV": {"+1": 1.04, "-1": 6.31}, "formation_energy_with_fermi_level_in_mid_gap_eV": 2.8, "growth_for_these_energies": {"favours_the_defect": "most", "chemical_potentials_from_elements_at_0_K_eV": {"Ca": -7.8, "Ag": -0.22}, "in_equilibrium_with": ["the phases into which the crystal would decompose, in its place", "solid AgS₂ (structure by analogy)", "solid Ag₃SO₄ from our own calculations", "solid Ag₂S₂O₇ from the Materials Project", "solid CaSO₄ from the Materials Project"]}}, "ground_state": {"method": "r²SCAN", "program": "our DFT code", "energy_above_hull_meV_per_atom": 97, "magnetic_order": "none"}, "notes_on_the_results": {"notes": ["Aligned by the mean electrostatic potential, HSE06's valence-band top lies 0.67 eV below r²SCAN's, and its conduction-band bottom 0.31 eV above r²SCAN's, whose gap is 2.54 eV with the supercell's settings. Unless it is said below, a deep level stays put while those edges move, so its depth changes by that edge's shift.", "The formation energies and levels are from single points in our DFT code with r²SCAN, at the same k-point, on the structures that VASP relaxed: the perfect cell's and the defect's at charges of +1, 0 and −1. The elements' energies are our DFT code's too, as the chemical potentials are. The structures, the spins, the orbitals that decide which states count and the trapped electron's binding are VASP's. So are r²SCAN's own gap and band edges above.", "The level (+1/−1) is where those two charges cross, but the charge 0 may be stable between them, since the search for a trapped electron found only one that has at most a quarter of its orbital on any one atom, and whose depth this method can't give. Such a carrier can still be a small polaron that one atom shares with its neighbours. By r²SCAN or r²SCAN+rVV10, with the self-interaction taken out, most that we examined had over two thirds of their orbital on seven atoms. The charge of −1 may not be stable at all, since the state at a charge of 0 may lie lower.", "At a charge of +1, it has 4 O at 2.26 to 2.40 Å, where Ag had 4 O at 2.41 to 2.76 Å and 1 S at 2.46 Å (of which 1 S is now 2.90 Å away), and lies 0.4 Å off the site. At a charge of −1, it has 4 O at 2.27 to 2.33 Å, where Ag had 4 O at 2.41 to 2.76 Å and 1 S at 2.46 Å (of which 1 S is now 2.96 Å away), and lies 0.5 Å off the site.", "These energies put the crystal 97 meV per atom above its competing phases of other formulas, so it is taken as level with them, which narrows the chemical potentials' range or fixes them.", "These further numbers aren't settled. A state at a charge of 0 isn't counted, since a carrier might trap itself more deeply. If it is counted, then by r²SCAN's own states, at +1, 0 and −1, the metastable (+1/0) lies 0.79 eV below the conduction-band bottom. At a charge of 0 the search for a trapped electron found one that is bound by 1.04 eV, but only 18% of it lies on its leading atom. The distortion that traps the electron costs 0.82 eV, so that its light would peak at 1.65 eV.", "O₂ is taken as no richer than at 1000 K and 1 bar, and all else is at 0 K. No growth is in equilibrium with so unstable a crystal. Its own atoms' chemical potentials are on average 0.10 eV higher than those that are used, and one element's may be many times that, which would shift the formation energies, but not the levels."]}, "run_times": {"this_property": ["Our DFT code, r²SCAN single point (24 atoms, 36 k-points): 14 s on 4 vCPUs (AMD EPYC).", "Our DFT code, HSE06 single point with band energies (24 atoms, 45 k-points, bands at 3 k-points): 5.0 min on 16 vCPUs (AMD EPYC).", "Our DFT code, r²SCAN single point with band energies (24 atoms, 64 k-points, bands at 4 k-points): 10 s on 16 vCPUs (AMD EPYC).", "Our DFT code, r²SCAN DFPT Γ-point phonons, permittivity and Born charges with their ground state (24 atoms, 54 k-points, further k-points of its own for the field's response): 6 s on one H100 GPU.", "pydefect, finite-size charge corrections, 19 runs: 2 to 3 s each on 4 vCPUs, summing to 46 s.", "Our DFT code, r²SCAN single point, 4 runs (96 atoms, 1 k-point): from 43 s (charged cell) to 1.8 min (spin-polarised) on 4 vCPUs (Intel Xeon), summing to 4.0 min.", "Its runs, timed or not, include those on the perfect crystal, and any on an element, but not those behind its hull of competing phases."]}}